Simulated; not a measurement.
{"formula": "EuZnGeS4", "space_group": "Fddd", "property": "orbital make-up of the electronic states", "method": {"name": "r²SCAN, with Löwdin's projections of the states", "program": "our DFT code", "known_error": "In our tests on 61 crystals, our DFT code and VASP agreed within 0.05 eV on a centre and 1 point on a share nine times in ten, but another choice of orbitals often changes a share by 10 to 60% of itself, and typically moves a centre by 0.1 eV, or by 0.3 for an early metal's d and 0.7 for a metal's p."}, "notes": ["Our DFT code projects the states on free atoms' orbitals, made orthogonal by Löwdin's method, and our own script averages over energy, so counts and shares are approximate.", "A shell's centre is the mean energy of the middle 80% of its filled states, over all its element's atoms, and its marks are the means around their 10% and 90% points. Its count includes its share of the bonds, so a formally empty shell has one too.", "In our tests against measurement (in arXiv:1505.05245 and arXiv:2007.11150), r²SCAN put the d states of Zn and Cd 1.6 to 3.2 eV too high.", "Energies are from the Fermi level, and states are counted down to −12 eV, or −17 for Eu 5d, Zn 3d, Ge 4s, Ge 4p and S 3p. A shell may have gaps between its marks, so its centre is a mean and needn't be a level. Weight in a distant band can pull a mark far out, and the centre too.", "Densities of states are of both spins, and are converged to about 5%, except beside narrow peaks and in dips. Those at the Fermi level are averaged over about 0.1 eV, so beside a steep edge they take in its tail.", "The rest of the states lies in shells that aren't named, such as most elements' outer s, or in no orbital, as between the atoms. Most metals' empty p shells aren't projected on, so their neighbours' counts and shares take in part of that weight.", "The d shell of Eu is wide enough to take in part of the neighbours' states, so its weight in the filled states and at the Fermi level can be too high.", "These states are calculated without spin–orbit coupling, which would split Eu 4f.", "The remaining notes are on the crystal's structure and ground state.", "r²SCAN can make the volume of a compound of divalent Eu 5% too small.", "r²SCAN can choose the wrong magnetic order in a metal."], "caution": "The crystal's structure or ground state is in some doubt; see the notes after the results.", "structure": {"origin_choice": 2, "cell": {"a": 12.191, "b": 20.428, "c": 20.531}, "sites": [["Eu", "8a", 0.125, 0.125, 0.125], ["Eu", "8b", 0.125, 0.125, 0.625], ["Eu", "16g", 0.125, 0.125, 0.3695], ["Zn", "32h", 0.0873, 0.2958, 0.2467], ["Ge", "32h", 0.1304, 0.2598, 0.7526], ["S", "32h", 0.0086, -0.0012, 0.9115], ["S", "32h", 0.0053, 0.2505, 0.6684], ["S", "32h", 0.0094, 0.344, 0.4998], ["S", "32h", 0.0176, 0.0795, 0.751]], "relaxed_in": "r²SCAN", "starting_structure": "a measured one from the Crystallography Open Database"}, "values": {"filled_shells": {"Eu 5d": {"electrons_per_atom": 1.3, "centre_eV": null, "lower_mark_eV": null, "upper_mark_eV": -2.3}, "Eu 4f": {"electrons_per_atom": 6.9, "centre_eV": -0.2, "lower_mark_eV": -0.3, "upper_mark_eV": -0.1}, "Zn 3d": {"electrons_per_atom": 10.0, "centre_eV": -7.42, "lower_mark_eV": -7.7, "upper_mark_eV": -6.7}, "Ge 4s": {"electrons_per_atom": 1.2, "centre_eV": -11.47, "lower_mark_eV": -16.4, "upper_mark_eV": -6.8}, "Ge 4p": {"electrons_per_atom": 2.1, "centre_eV": null, "lower_mark_eV": null, "upper_mark_eV": -4.3}, "S 3p": {"electrons_per_atom": 4.7, "centre_eV": -4.01, "lower_mark_eV": -7.1, "upper_mark_eV": -2.1}}, "states_at_the_fermi_level_per_eV_per_atom": null, "mean_states_per_eV_per_atom_in_ranges_from_the_fermi_level": {"−1.5 to 0 eV": 0.67, "−0.3 to 0 eV": 2.92, "0 to 0.3 eV": 0.18, "0 to 1.5 eV": 0.19}, "shares_at_the_fermi_level_percent": {"Eu 4f": 90, "S 3p": 5, "Ge 4s": 2, "Eu 5d": 1, "Ge 4p": 1, "the rest": 1}, "states_at_the_fermi_level_per_eV_per_atom_of_its_element": null}, "ground_state": {"method": "r²SCAN", "program": "our DFT code", "energy_above_hull_meV_per_atom": 46, "magnetic_order": "ferrimagnetic", "kind_of_order_is_decided_in_this_method": false}, "notes_on_the_results": {"notes": ["Part of Eu 5d lies far down, among the s bands, which pull its lower mark down to −14.5 eV, and can pull its centre too, which comes out at −6.02 eV, so neither is given as a value.", "Part of Ge 4p lies far down, among the s bands, which pull its lower mark down to −14.7 eV, and can pull its centre too, which comes out at −8.03 eV, so neither is given as a value.", "No value is given for the states at the Fermi level, since the states vary too steeply with energy there for an average to describe them.", "Within 1.5 eV of the Fermi level the density of states, per eV and atom and averaged over about 0.1 eV, is highest (3.64) at −0.20 eV. It stays above half of that from −0.33 to −0.08 eV. Unaveraged, it is under 0.002, as in a gap or a very light band, from about −1.59 to −0.39 eV.", "The remaining notes are on the crystal's structure and ground state.", "The magnetic order is undecided, since the lowest states are too close to rank with confidence.", "r²SCAN puts europium's filled 4f states too high, which often closes a gap, and then makes its magnetic order unreliable. In that functional the crystal's electrons nearly fill whole bands, so the real one may well be a semiconductor."]}, "run_times": {"this_property": ["Our DFT code, r²SCAN single point with density of states (56 atoms, 4×4×4 k-mesh, 7×7×7 k-mesh for the density of states, spin-polarised): 19 min on 16 vCPUs (AMD EPYC)."]}}